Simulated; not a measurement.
{"formula": "Ti2FeCoIr2Ga2", "space_group": "P-4m2", "property": "relaxed structure and formation energy", "method": {"name": "r²SCAN", "program": "dft", "known_error": "On magnetic metals in our tests, it missed measured formation enthalpies by 0.08 eV per atom and volumes by 2% on average. Its competing phases and elements may have used any of our builds. Put on one zero, their energies agreed within 0.13 meV per atom in nine of ten, but about one magnetic run in fifty ended in another state."}, "notes": ["A learned potential took the relaxation's first steps, and DFT finished it. No distortion of lower symmetry was looked for, except any that an order of spins or orbitals brings, so the crystal may be unstable against one.", "The values with spin–orbit coupling rest on a further run, with no atom moved and the spins started along c. All the others leave it out.", "The hull is built from a list of measured and predicted phases of these elements, in the same method. Most of those were relaxed by a learned potential and then loosely by DFT, which in a few left the potential's cell as it was.", "In our tests the cohesive energies of 22 transition metals missed by 0.4 eV per atom on average, and a compound carries its elements' errors in proportion.", "The states at the Fermi level are averaged over about 0.1 eV.", "A label such as Ir1 counts that element's sites, in the structure's order.", "Our list of phases has no other structure of this formula, so none was compared.", "r²SCAN puts the magnetic metals Cr, Fe and Co too low in energy beside many of their compounds, so one that has been made can seem unstable, most of all where that element is among its competing phases. In our tests, the formation energies of CoSb, Co₂P, Zr₂Co, HfCo₂, FeGe, FeSi and Cr₃Si lay about 0.1 to 0.2 eV per atom above measured ones, but those of Pt's alloys with Cr or Fe (CrPt₃, FePt, FePt₃ and Fe₃Pt) lay about as far below.", "r²SCAN can give a metal moments that are too large, or that the real one lacks, and can choose the wrong order."], "values": {"formation_energy_eV_per_atom": -0.663, "energy_above_hull_meV_per_atom": 41, "cohesive_energy_eV_per_atom": 5.5, "band_gap_eV": 0.0, "states_at_fermi_level_per_eV_per_atom": 0.18, "unenhanced_sommerfeld_coefficient_mJ_per_K2_per_mol_of_atoms": 0.42, "density_g_per_cm3": 11.4, "volume_Å3_per_atom": 13.37, "magnetic_order": "antiferromagnetic", "kind_of_order_is_decided_in_this_method": true, "net_moment_μB_per_formula_unit": 0.0, "formation_energy_with_spin_orbit_eV_per_atom": -0.655, "band_gap_with_spin_orbit_eV": 0.0, "states_at_fermi_level_with_spin_orbit_per_eV_per_atom": 0.19, "dimensions_of_bonding": 3, "is_polar": false, "nearest_neighbours_Å": {"Co–Ga": 2.59, "Ir–Ga": 2.59, "Ti–Fe": 2.59, "Ti–Ir": 2.59}, "neighbours": {"Ti": "2 Fe at 2.59 Å, 4 Ir at 2.59 Å, 2 Co at 2.59 Å and 6 Ga at 2.99 Å", "Fe": "4 Ti at 2.59 Å, 4 Ga at 2.59 Å and 6 Ir at 2.99 Å", "Co": "4 Ga at 2.59 Å, 4 Ti at 2.59 Å and 6 Ir at 2.99 Å", "Ir1": "4 Ti at 2.59 Å, 4 Ga at 2.59 Å, 4 Fe at 2.99 Å and 2 Co at 2.99 Å", "Ir2": "4 Ga at 2.59 Å, 4 Ti at 2.59 Å, 4 Co at 2.99 Å and 2 Fe at 2.99 Å", "Ga": "2 Co at 2.59 Å, 4 Ir at 2.59 Å, 2 Fe at 2.59 Å and 6 Ti at 2.99 Å"}, "lowest_mixture_of_other_formulas": [{"formula": "TiIrGa", "space_group": "P-62m", "share_of_atoms": 0.75, "formation_energy_eV_per_atom": -0.865, "structure_is_from": "Alexandria"}, {"formula": "FeCo", "space_group": "Pm-3m", "share_of_atoms": 0.25, "formation_energy_eV_per_atom": -0.219, "structure_is_from": "the Materials Project"}], "energy_above_that_mixture_meV_per_atom": 41}, "structure": {"cell": {"a": 4.227, "c": 5.985}, "sites": [["Ti", "2g", 0, 0.5, 0.2488], ["Fe", "1a", 0, 0, 0], ["Co", "1c", 0.5, 0.5, 0.5], ["Ir", "1b", 0.5, 0.5, 0], ["Ir", "1d", 0, 0, 0.5], ["Ga", "2g", 0, 0.5, 0.7488]], "relaxed_in": "r²SCAN", "before_relaxation": {"source": "a calculated one from the Open Quantum Materials Database", "space_group": "P-4m2", "cell": {"a": 4.247, "c": 6.009}, "sites": [["Ti", "2g", 0, 0.5, 0.2491], ["Fe", "1a", 0, 0, 0], ["Co", "1c", 0.5, 0.5, 0.5], ["Ir", "1b", 0.5, 0.5, 0], ["Ir", "1d", 0, 0, 0.5], ["Ga", "2g", 0, 0.5, 0.7497]]}}, "notes_on_the_results": {"notes": ["The formation energy is relative to ω-Ti (lower in r²SCAN than its usual form), ferromagnetic bcc Fe, ferromagnetic fcc Co (lower in r²SCAN than its usual form), fcc Ir and α-Ga.", "Its electrons could fill whole bands, but these overlap the next by at least 0.75 eV."]}, "run_times": {"relaxation_and_ground_state": ["The learned potential PET-OMat, first guess at the structure, which DFT may not use (8 atoms): 8 s on 4 vCPUs (AMD EPYC).", "r²SCAN single point, 5 runs (8 atoms, spin-polarised): from 57 s (392 k-points, light settings) to 2.8 min (96 k-points) on 4 vCPUs (AMD EPYC), summing to 6.8 min.", "r²SCAN relaxation, 3 runs (spin-polarised): from 19 s (8 atoms, 392 k-points, 5 steps) to 46 s (16 atoms, 200 k-points, 6 steps) on 16 vCPUs (AMD EPYC), summing to 89 s.", "r²SCAN single point, 10 runs (8 atoms): from 11 s (392 k-points, light settings) to 63 s (864 k-points, spin-polarised) on 4 vCPUs (AMD EPYC), summing to 6.6 min.", "r²SCAN single point, 16 runs (spin-polarised): from 12 s (16 atoms, 200 k-points, light settings) to 4.5 min (32 atoms, 128 k-points, light settings) on 16 vCPUs (AMD EPYC), summing to 15 min.", "r²SCAN relaxation (8 atoms, 294 k-points, spin-polarised, 8 steps): 2.4 min on 16 vCPUs (AMD EPYC).", "r²SCAN single point with band energies (16 atoms, 432 k-points, bands at 123 k-points, spin-polarised): 58 s on 16 vCPUs (AMD EPYC).", "r²SCAN single point with density of states (16 atoms, 5×5×5 k-mesh, 10×10×10 k-mesh for the density of states, spin-polarised): 28 s on 16 vCPUs (AMD EPYC).", "r²SCAN+SOC single point with density of states (16 atoms, 5×5×5 k-mesh, 10×10×10 k-mesh for the density of states): 83 s on 16 vCPUs (AMD EPYC).", "Together these used 6.7 vCPU-hours."]}}